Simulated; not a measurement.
{"formula": "SrMnFeC2", "space_group": "I-4m2", "property": "Bader charges", "method": {"name": "r²SCAN, with Bader's analysis of the density", "program": "our DFT code", "known_error": "In our tests on over 100 crystals, our DFT code's and VASP's mean charges of an element differed by 0.01 e in the median, and by about 0.3 e at most, in perchlorates, where our DFT code's match a calculation with all the electrons."}, "notes": ["A Bader charge is not an oxidation state: in a salt it's usually smaller, and in an alloy it also counts how the atoms share the space.", "Our own script averages the atoms' charges, and gives any maximum of the density on a bond between two like atoms of a non-metal or metalloid to those atoms.", "Electrons between the atoms, as in an electride, count as an atom's unless the density has a maximum there.", "The remaining notes are on the crystal's structure and ground state.", "r²SCAN puts the magnetic metals Cr, Fe and Co too low in energy beside many of their compounds, so one that has been made can seem unstable, most of all where that element is among its competing phases.", "r²SCAN can give a metal moments that are too large, or that the real one lacks, and can choose the wrong order."], "values": {"mean_charges_e": {"Sr": 1.38, "Mn": 0.93, "Fe": 0.6, "C": -1.46}, "mean_basin_volumes_Å3": {"Sr": 18.2, "Mn": 9.9, "Fe": 10.5, "C": 14.5}}, "structure": {"cell": {"a": 3.589, "c": 10.497}, "sites": [["Sr", "2a", 0, 0, 0], ["Mn", "2c", 0, 0.5, 0.25], ["Fe", "2d", 0, 0.5, 0.75], ["C", "4e", 0, 0, 0.3242]], "relaxed_in": "r²SCAN", "starting_structure": "a calculated one from the Alexandria database"}, "ground_state": {"method": "r²SCAN", "program": "our DFT code", "energy_above_hull_meV_per_atom": 105, "magnetic_order": "ferrimagnetic"}, "run_times": {"this_property": ["Our DFT code, r²SCAN single point with Bader charges (5 atoms, 1,600 k-points, spin-polarised): 75 s on 4 vCPUs (AMD EPYC)."]}}